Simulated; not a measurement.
{"formula": "Cs2TlBiF6", "space_group": "Fm-3m", "property": "dielectric response", "method": {"name": "r²SCAN perturbation theory, at 0 K", "program": "dft", "known_error": "In our tests of r²SCAN on salts of Pb or Bi, without spin–orbit coupling, no electronic permittivity under 10 was compared with a measurement."}, "notes": ["The indices and the reflectance, at normal incidence, hold well below the gap and above the vibrations, and the polarisability is by Clausius and Mossotti's relation.", "Tensors have x along a and y in the plane of a and b, and a Born tensor is that of the atom at its site's listed position, with a row for each direction of the field.", "The listed frequencies are harmonic, at Γ and transverse, with each degenerate set given once, and a negative one is imaginary. Stability away from Γ wasn't calculated.", "The remaining notes are on the crystal's structure and ground state.", "A real form can lie above another if it is made at high pressure or temperature. DFT can also misrank two forms, as r²SCAN puts rutile above anatase, and hcp Co above bcc.", "Without spin–orbit coupling, the gap in r²SCAN of a compound of Pb, Bi or Po can be far wider than the real one, as it is in PbTe and Bi₂Te₃.", "With spin–orbit coupling a gap in r²SCAN is usually too narrow, so it needn't be nearer the real one than the gap without."], "values": {"static_permittivity": null, "electronic_permittivity": 2.74, "ionic_permittivity": null, "refractive_index": 1.66, "principal_refractive_indices": [1.656, 1.656, 1.656], "birefringence": 0.0, "reflectance_below_the_gap": 0.061, "electronic_polarisability_Å3_per_formula_unit": 20.6, "static_permittivity_tensor": null, "electronic_permittivity_tensor": [[2.74, 0, 0], [0, 2.74, 0], [0, 0, 2.74]], "born_charges_e": [{"site": "Cs", "mean": 1.3}, {"site": "Tl", "mean": 1.86}, {"site": "Bi", "mean": 4.2}, {"site": "F", "mean": -1.45, "tensor": [[-2.99, 0, 0], [0, -0.68, 0], [0, 0, -0.68]]}], "infrared_active_frequencies_cm-1": [-61, 48, 83, 245], "permittivity_that_each_adds": null, "other_optical_frequencies_cm-1": [-71, 26, 30, 137, 365, 457], "highest_polar_longitudinal_frequency_cm-1": 381}, "structure": {"cell": {"a": 9.79}, "sites": [["Cs", "8c", 0.25, 0.25, 0.25], ["Tl", "4a", 0, 0, 0], ["Bi", "4b", 0.5, 0.5, 0.5], ["F", "24e", 0.2698, 0, 0]], "relaxed_in": "r²SCAN", "starting_structure": "a measured one from the Crystallography Open Database"}, "ground_state": {"method": "r²SCAN", "program": "dft", "energy_above_hull_meV_per_atom": 26, "magnetic_order": "none"}, "notes_on_the_results": {"notes": ["The static permittivity is too unsure to count as a result. A vibration at Γ is imaginary, at 71i cm⁻¹, so in r²SCAN the crystal would distort, unless zero-point motion or heat holds it. The ions' response holds only at a minimum. Moving the atoms along the vibration at 71i cm⁻¹ would lower the space group to I4/m, R-3 or C2/m, or further, depending on how its components are combined. From the electrons and the real vibrations alone, the static permittivity would be 11.5. That leaves out a polar vibration that came out imaginary or at zero, so a real crystal's value may be far higher for a field along that vibration's dipole.", "The lowest optical vibration's kinetic energy is 100% F, and the highest one's 100% F.", "The structure's symmetry forbids piezoelectricity.", "The remaining notes are on the crystal's structure and ground state.", "Another structure of this formula, one from Alexandria in space group P2_1/c, lies 14 meV per atom below the crystal."]}, "run_times": {"this_property": ["r²SCAN DFPT Γ-point phonons, permittivity and Born charges with their ground state (10 atoms, 4×4×4 k-mesh, further k-points of its own for the field's response): 22 s on 16 vCPUs (AMD EPYC)."]}}